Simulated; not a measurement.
{"formula": "SmRuAsO", "space_group": "P4/nmm", "property": "band gap", "method": {"name": "HSE06, without phonons or spin–orbit coupling", "program": "our DFT code", "known_error": "In our tests HSE06 closed several narrow gaps, of up to 0.3 eV, and an optical one of 0.75 eV. A zero can also be false where the real crystal has a lower symmetry."}, "notes": ["The calculation keeps the crystal's symmetry, so it could miss a gap that needs orbitals or charges to order, or atoms to pair.", "The remaining notes are on the crystal's structure and ground state.", "Sm is calculated as trivalent, with its 4f electrons held in the core, so their moment and levels are left out. Its PAW file is pslibrary's, regenerated with an added f projector that was set by agreement with VASP."], "structure": {"origin_choice": 2, "cell": {"a": 4.062, "c": 8.245}, "sites": [["Sm", "2c", 0.25, 0.25, 0.3654], ["Ru", "2a", 0.75, 0.25, 0], ["As", "2c", 0.25, 0.25, 0.8412], ["O", "2b", 0.75, 0.25, 0.5]], "relaxed_in": "r²SCAN", "starting_structure": "a calculated one from the Materials Project"}, "values": {"band_gap_eV": 0.0}, "ground_state": {"method": "r²SCAN", "program": "our DFT code", "energy_above_hull_meV_per_atom": 0, "band_gap_eV": 0.0, "magnetic_order_without_4f_moments": "none"}, "run_times": {"this_property": ["Our DFT code, HSE06 single point with band energies (8 atoms, 128 k-points, bands at 1 k-point): 44 s on 16 vCPUs (AMD EPYC).", "Our DFT code, HSE06 single point (8 atoms, 128 k-points): 26 s on 16 vCPUs (AMD EPYC).", "Together these used 19 vCPU-minutes."]}}